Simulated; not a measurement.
{"material": "amorphous Al₀.₆Ba₀.₄O₁.₃ on Si", "family": "amorphous insulators on silicon, germanium and other cubic channels", "design": {"channel": "Si", "host": "Al", "guest": "Ba", "share": 0.4, "nitrogen": 0}, "what": "one periodic stack of amorphous Al₀.₆Ba₀.₄O₁.₃ and Si(001), with two interfaces", "formula": "Al30Ba20O81Si88", "method": "A stack is periodic, with two abrupt interfaces on Si(001), and has no native oxide, interlayer, hydrogen or fixed charge. The insulator has just enough extra anions to take the electrons of the faces' cut bonds. The insulator was melted and quenched between the faces by the learned potential PET-MAD, with every mass set to 25 u, under restraints that keep the channel whole, its back bonds free of anions, the anions apart and the film unpolarised. Then r²SCAN relaxed it for up to about eight steps at one k-point, with the channel's inner planes held, and lined up the two sides by the potentials at their atoms. The insulator's edges are medians over 6 cells of the glass alone, which PET-MAD quenched and r²SCAN relaxed. They are from PBE0 with 1/ε∞ of exact exchange, in one snapshot of PET-MAD's zero-point and 300 K vibrations. The channel's edges are HSE06's at r²SCAN's lattice, with the valence edge raised as spin–orbit coupling raises r²SCAN's. The code is our DFT code, but for the channel's lattice and spin–orbit shift and the glass's ε∞, which are VASP's.", "check_against_measurements": {"summary": "This method failed its check, against internal photoemission from one group on 12 channels and photoemission from seven groups on silicon. Between channels, a change in the insulator's conduction edge over the channel's valence edge was 0.68 eV off (root mean square), where 0.5 was allowed and predicting no change gives 0.70. A change of insulator was 0.69 eV off for electrons, against 0.64, and 0.87 for holes, against 0.92. Without silica, both were about twice as far off as predicting no change. Against internal photoemission, the conduction edges of insulators other than silica lay 0.5 eV too low on silicon, on average, and 0.5 eV too high on germanium. Barriers for holes were 0.7 eV too high on average, and Al₂O₃'s and HfO₂'s on silicon 0.9 to 2.3 eV too high. Nine of the alloy channels weren't compared, SiGe among them. The channel's gap, which the barrier for electrons subtracts, is unchecked, as are the density, the permittivity and the bonds.", "properties": {}}, "caveats": ["The potential feels no long-range field, and it sets where the ions near the interface end up, and so the interface's dipole. Melting eight pairs again in r²SCAN moved their mean barriers by up to 0.7 eV, and the standard errors leave that out.", "A stack has a gap if r²SCAN gives it over 0.3 eV at its one k-point. The others are averaged in, and the mean is unsound if they are the majority.", "By our own rule, a cell is partly crystallised if its cations' strongest Bragg peak is over half a perfect crystal's. Glassy ones have 0.15 to 0.4 of it, and some lie between.", "The hybrid's gaps of these glasses can miss those of real films by about 2 eV either way. Silica's is 9.9 eV against a measured 8.9 (Afanas'ev and Stesmans, 2000)."], "why_null": "On silicon, melts by this potential put the conduction edges of Al₂O₃, AlN and ZrO₂ 0.9 to 1.7 eV below those from internal photoemission, so such melts' barriers are left null where the cations are mostly Al or mostly Zr.", "against_photoemission": "This very pair wasn't compared. In the check's Al₂O₃ on Si, the insulator's conduction edge over the channel's valence edge is 1.37 eV below the median of 4 series of measurements (whose values span 0.6 eV), and the barrier for holes is 1.87 eV above the median of 6 series of measurements (whose values span 1.0 eV). This design may miss by another amount.", "this_stack": {"electron_barrier_ev": null, "hole_barrier_ev": null, "r2scan_gap_at_one_k_point_ev": 1.226}, "mean_of_all_stacks": {"electron_barrier_ev": null, "hole_barrier_ev": null, "percent_with_a_gap": 100.0}, "partly_crystallised": false, "strongest_bragg_peak_of_the_cations": 0.202, "mean_atom_of_the_channel_faces": {"bonds_to_insulator_anions": 2.062, "bonds_to_insulator_cations": 0.0, "bonds_along_the_face": 0.0, "share_with_under_four_bonds": 0.0}, "largest_force_left_ev_angstrom": 0.09, "quench_ps": 13.8, "structure_from_learned_potential": {"lattice_angstrom": [[10.88, 0.0, 0.0], [0.0, 10.88, 0.0], [0.0, 0.0, 33.228]], "sites_fractional": [["Si", 0.9632, 0.9736, 0.4145], ["Si", 0.272, 0.2594, 0.4092], ["Si", 0.0114, 0.5166, 0.4078], ["Si", 0.2188, 0.7292, 0.4119], ["Si", 0.5231, 0.0115, 0.4037], ["Si", 0.7186, 0.2314, 0.4161], ["Si", 0.4695, 0.4793, 0.4074], ["Si", 0.7577, 0.7637, 0.4063], ["Si", 0.1273, 0.3729, 0.3696], ["Si", 0.3758, 0.1221, 0.367], ["Si", 0.1165, 0.8778, 0.3722], ["Si", 0.3655, 0.6276, 0.3697], ["Si", 0.6222, 0.3737, 0.3707], ["Si", 0.8692, 0.1277, 0.3737], ["Si", 0.6283, 0.8742, 0.3636], ["Si", 0.872, 0.6239, 0.3671], ["Si", 0.998, 0.2475, 0.3299], ["Si", 0.2454, 0.997, 0.3288], ["Si", 0.9996, 0.7513, 0.3278], ["Si", 0.2477, 0.4993, 0.3273], ["Si", 0.5007, 0.25, 0.3273], ["Si", 0.7551, 0.0049, 0.3269], ["Si", 0.4963, 0.7469, 0.3276], ["Si", 0.7468, 0.497, 0.3281], ["Si", 0.125, 0.125, 0.2865], ["Si", 0.375, 0.375, 0.2865], ["Si", 0.125, 0.625, 0.2865], ["Si", 0.375, 0.875, 0.2865], ["Si", 0.625, 0.125, 0.2865], ["Si", 0.875, 0.375, 0.2865], ["Si", 0.625, 0.625, 0.2865], ["Si", 0.875, 0.875, 0.2865], ["Si", 0.0, 0.0, 0.2456], ["Si", 0.25, 0.25, 0.2456], ["Si", 0.0, 0.5, 0.2456], ["Si", 0.25, 0.75, 0.2456], ["Si", 0.5, 0.0, 0.2456], ["Si", 0.75, 0.25, 0.2456], ["Si", 0.5, 0.5, 0.2456], ["Si", 0.75, 0.75, 0.2456], ["Si", 0.125, 0.375, 0.2046], ["Si", 0.375, 0.125, 0.2046], ["Si", 0.125, 0.875, 0.2046], ["Si", 0.375, 0.625, 0.2046], ["Si", 0.625, 0.375, 0.2046], ["Si", 0.875, 0.125, 0.2046], ["Si", 0.625, 0.875, 0.2046], ["Si", 0.875, 0.625, 0.2046], ["Si", 0.0, 0.25, 0.1637], ["Si", 0.25, 0.0, 0.1637], ["Si", 0.0, 0.75, 0.1637], ["Si", 0.25, 0.5, 0.1637], ["Si", 0.5, 0.25, 0.1637], ["Si", 0.75, 0.0, 0.1637], ["Si", 0.5, 0.75, 0.1637], ["Si", 0.75, 0.5, 0.1637], ["Si", 0.125, 0.125, 0.1228], ["Si", 0.375, 0.375, 0.1228], ["Si", 0.125, 0.625, 0.1228], ["Si", 0.375, 0.875, 0.1228], ["Si", 0.625, 0.125, 0.1228], ["Si", 0.875, 0.375, 0.1228], ["Si", 0.625, 0.625, 0.1228], ["Si", 0.875, 0.875, 0.1228], ["Si", 0.0039, 0.9953, 0.0818], ["Si", 0.2513, 0.2529, 0.0833], ["Si", 0.0041, 0.4972, 0.0804], ["Si", 0.252, 0.7491, 0.0796], ["Si", 0.5017, 0.995, 0.0807], ["Si", 0.7519, 0.2505, 0.0814], ["Si", 0.4996, 0.498, 0.0806], ["Si", 0.7472, 0.7525, 0.0815], ["Si", 0.1369, 0.3738, 0.039], ["Si", 0.3761, 0.1302, 0.0437], ["Si", 0.1269, 0.8741, 0.0375], ["Si", 0.3809, 0.6265, 0.0379], ["Si", 0.6219, 0.3683, 0.0392], ["Si", 0.8784, 0.1207, 0.0424], ["Si", 0.6294, 0.8767, 0.0368], ["Si", 0.8761, 0.6275, 0.0422], ["Si", 0.0276, 0.2205, 0.0042], ["Si", 0.2463, 0.0222, 0.0014], ["Si", 0.9621, 0.7809, 0.0003], ["Si", 0.2609, 0.4991, 0.9959], ["Si", 0.5245, 0.2103, 0.9988], ["Si", 0.7584, 0.0087, 0.9962], ["Si", 0.5296, 0.7279, 0.9951], ["Si", 0.7337, 0.5165, 0.004], ["O", 0.3063, 0.0275, 0.5821], ["Al", 0.2958, 0.1955, 0.7771], ["Ba", 0.8075, 0.9463, 0.7167], ["O", 0.1394, 0.6445, 0.6861], ["O", 0.8736, 0.8735, 0.8047], ["Ba", 0.5462, 0.3423, 0.8064], ["O", 0.5496, 0.9458, 0.5922], ["Ba", 0.9593, 0.8756, 0.8837], ["O", 0.1172, 0.6205, 0.4224], ["O", 0.4378, 0.1344, 0.7634], ["O", 0.0277, 0.5343, 0.5372], ["O", 0.9657, 0.2694, 0.9633], ["O", 0.0463, 0.3212, 0.7741], ["O", 0.7625, 0.0305, 0.5894], ["O", 0.3689, 0.9122, 0.8614], ["O", 0.0532, 0.1408, 0.5625], ["Ba", 0.4399, 0.748, 0.8127], ["Al", 0.7673, 0.2873, 0.7192], ["O", 0.1691, 0.9958, 0.9009], ["Al", 0.2367, 0.9977, 0.8521], ["O", 0.7495, 0.4031, 0.6816], ["Al", 0.6138, 0.6163, 0.5726], ["Al", 0.3295, 0.7195, 0.5], ["O", 0.4031, 0.3446, 0.8792], ["O", 0.6439, 0.8256, 0.837], ["O", 0.3344, 0.9765, 0.9664], ["O", 0.7364, 0.2679, 0.4627], ["Al", 0.1713, 0.2383, 0.5814], ["O", 0.4753, 0.2233, 0.952], ["Al", 0.4334, 0.2438, 0.6257], ["O", 0.2657, 0.7702, 0.5457], ["O", 0.1269, 0.9243, 0.8229], ["O", 0.0733, 0.3618, 0.6018], ["O", 0.6823, 0.0555, 0.7873], ["Al", 0.3214, 0.6267, 0.5663], ["Al", 0.532, 0.9287, 0.4934], ["O", 0.8653, 0.8588, 0.4225], ["O", 0.2172, 0.2012, 0.4493], ["Al", 0.6209, 0.1098, 0.6057], ["O", 0.9556, 0.4721, 0.4498], ["O", 0.4864, 0.7672, 0.4979], ["O", 0.2748, 0.2491, 0.6237], ["Al", 0.733, 0.95, 0.8227], ["O", 0.2575, 0.1526, 0.83], ["O", 0.3374, 0.5627, 0.5162], ["O", 0.9726, 0.1257, 0.8978], ["Al", 0.2603, 0.2976, 0.8576], ["O", 0.3456, 0.43, 0.9622], ["O", 0.9261, 0.237, 0.7063], ["Al", 0.1777, 0.692, 0.7358], ["O", 0.7781, 0.2844, 0.9028], ["O", 0.6297, 0.6153, 0.988], ["O", 0.7818, 0.4668, 0.9607], ["O", 0.949, 0.6048, 0.6168], ["Al", 0.0353, 0.5121, 0.8652], ["O", 0.5185, 0.5344, 0.4502], ["Al", 0.3869, 0.1286, 0.5515], ["O", 0.995, 0.0163, 0.4597], ["O", 0.7239, 0.7439, 0.5831], ["Al", 0.0389, 0.1935, 0.7422], ["O", 0.6991, 0.2501, 0.6176], ["Ba", 0.1613, 0.4089, 0.4904], ["Ba", 0.5259, 0.3467, 0.5006], ["Al", 0.8153, 0.1266, 0.9069], ["O", 0.4936, 0.7575, 0.9487], ["O", 0.5726, 0.5502, 0.8361], ["O", 0.5601, 0.9229, 0.7253], ["Ba", 0.9189, 0.1953, 0.6274], ["Ba", 0.1378, 0.7934, 0.6242], ["O", 0.9816, 0.7326, 0.9536], ["Al", 0.5795, 0.0711, 0.7472], ["O", 0.7494, 0.3648, 0.7652], ["O", 0.9892, 0.4653, 0.9153], ["O", 0.6757, 0.1558, 0.7139], ["O", 0.9082, 0.5032, 0.836], ["Al", 0.0526, 0.6007, 0.9355], ["O", 0.374, 0.3693, 0.4247], ["Al", 0.5851, 0.6504, 0.4792], ["Ba", 0.5793, 0.511, 0.9096], ["Ba", 0.3109, 0.961, 0.718], ["O", 0.1978, 0.1652, 0.7363], ["O", 0.2576, 0.7756, 0.4569], ["O", 0.8691, 0.8932, 0.9948], ["Ba", 0.9333, 0.5395, 0.707], ["O", 0.279, 0.2458, 0.5396], ["Ba", 0.5422, 0.9761, 0.9126], ["Al", 0.1571, 0.4255, 0.7897], ["O", 0.1376, 0.5637, 0.7657], ["Al", 0.8759, 0.3666, 0.9347], ["O", 0.4652, 0.6328, 0.5893], ["O", 0.6163, 0.1204, 0.4186], ["Al", 0.0213, 0.9168, 0.7841], ["O", 0.1497, 0.4135, 0.8447], ["O", 0.7717, 0.0293, 0.9461], ["O", 0.2067, 0.5762, 0.5994], ["Al", 0.4104, 0.9719, 0.6174], ["O", 0.6308, 0.1084, 0.996], ["O", 0.7777, 0.7204, 0.6716], ["Ba", 0.52, 0.7311, 0.6817], ["O", 0.4893, 0.9333, 0.4427], ["O", 0.7005, 0.7085, 0.4481], ["Al", 0.1113, 0.1298, 0.9231], ["Al", 0.3574, 0.306, 0.9294], ["O", 0.5065, 0.2074, 0.5762], ["O", 0.1314, 0.1186, 0.9795], ["Al", 0.0548, 0.5161, 0.5875], ["Ba", 0.8539, 0.1142, 0.5128], ["O", 0.4924, 0.3791, 0.6464], ["Ba", 0.1955, 0.0133, 0.4987], ["O", 0.216, 0.2478, 0.9094], ["O", 0.7599, 0.043, 0.8657], ["O", 0.1701, 0.5873, 0.9698], ["Ba", 0.2691, 0.7926, 0.928], ["O", 0.679, 0.9234, 0.5169], ["O", 0.3054, 0.353, 0.7897], ["O", 0.3344, 0.7317, 0.7393], ["O", 0.6432, 0.5739, 0.5222], ["O", 0.4459, 0.0549, 0.51], ["Al", 0.6855, 0.8995, 0.5692], ["Al", 0.6543, 0.3899, 0.6399], ["Ba", 0.7615, 0.6333, 0.8041], ["Ba", 0.8737, 0.2572, 0.8218], ["O", 0.9787, 0.0595, 0.7629], ["O", 0.4885, 0.1002, 0.6435], ["O", 0.0963, 0.6492, 0.8864], ["O", 0.6905, 0.5292, 0.6115], ["Ba", 0.2631, 0.4527, 0.6644], ["Al", 0.798, 0.6541, 0.6245], ["O", 0.3492, 0.8645, 0.6495], ["Ba", 0.8958, 0.6558, 0.4968], ["O", 0.0747, 0.8192, 0.7451]]}, "structure_after_r2scan": {"lattice_angstrom": [[10.88, 0.0, 0.0], [0.0, 10.88, 0.0], [0.0, 0.0, 33.228]], "sites_fractional": [["Si", 0.9654, 0.9745, 0.4141], ["Si", 0.2737, 0.2675, 0.4059], ["Si", 0.0117, 0.513, 0.4071], ["Si", 0.2204, 0.7217, 0.4096], ["Si", 0.5215, 0.0159, 0.4041], ["Si", 0.721, 0.2305, 0.4163], ["Si", 0.4742, 0.4811, 0.4069], ["Si", 0.7623, 0.765, 0.4065], ["Si", 0.126, 0.3744, 0.3677], ["Si", 0.3762, 0.1237, 0.3662], ["Si", 0.1189, 0.8769, 0.3721], ["Si", 0.369, 0.6262, 0.3684], ["Si", 0.6252, 0.3736, 0.3709], ["Si", 0.8695, 0.1268, 0.3738], ["Si", 0.628, 0.8753, 0.3654], ["Si", 0.8723, 0.6231, 0.3674], ["Si", 0.9972, 0.2463, 0.3293], ["Si", 0.2462, 0.997, 0.3283], ["Si", 0.9995, 0.7506, 0.3278], ["Si", 0.2484, 0.4996, 0.3264], ["Si", 0.5027, 0.2513, 0.327], ["Si", 0.7541, 0.0043, 0.3272], ["Si", 0.4983, 0.7488, 0.3274], ["Si", 0.7474, 0.4972, 0.3278], ["Si", 0.125, 0.125, 0.2865], ["Si", 0.375, 0.375, 0.2865], ["Si", 0.125, 0.625, 0.2865], ["Si", 0.375, 0.875, 0.2865], ["Si", 0.625, 0.125, 0.2865], ["Si", 0.875, 0.375, 0.2865], ["Si", 0.625, 0.625, 0.2865], ["Si", 0.875, 0.875, 0.2865], ["Si", 0.0, 0.0, 0.2456], ["Si", 0.25, 0.25, 0.2456], ["Si", 0.0, 0.5, 0.2456], ["Si", 0.25, 0.75, 0.2456], ["Si", 0.5, 0.0, 0.2456], ["Si", 0.75, 0.25, 0.2456], ["Si", 0.5, 0.5, 0.2456], ["Si", 0.75, 0.75, 0.2456], ["Si", 0.125, 0.375, 0.2046], ["Si", 0.375, 0.125, 0.2046], ["Si", 0.125, 0.875, 0.2046], ["Si", 0.375, 0.625, 0.2046], ["Si", 0.625, 0.375, 0.2046], ["Si", 0.875, 0.125, 0.2046], ["Si", 0.625, 0.875, 0.2046], ["Si", 0.875, 0.625, 0.2046], ["Si", 0.0, 0.25, 0.1637], ["Si", 0.25, 0.0, 0.1637], ["Si", 0.0, 0.75, 0.1637], ["Si", 0.25, 0.5, 0.1637], ["Si", 0.5, 0.25, 0.1637], ["Si", 0.75, 0.0, 0.1637], ["Si", 0.5, 0.75, 0.1637], ["Si", 0.75, 0.5, 0.1637], ["Si", 0.125, 0.125, 0.1228], ["Si", 0.375, 0.375, 0.1228], ["Si", 0.125, 0.625, 0.1228], ["Si", 0.375, 0.875, 0.1228], ["Si", 0.625, 0.125, 0.1228], ["Si", 0.875, 0.375, 0.1228], ["Si", 0.625, 0.625, 0.1228], ["Si", 0.875, 0.875, 0.1228], ["Si", 0.0022, 0.9966, 0.0825], ["Si", 0.2497, 0.2545, 0.0837], ["Si", 0.0041, 0.4978, 0.0804], ["Si", 0.2499, 0.7511, 0.08], ["Si", 0.5004, 0.9965, 0.0814], ["Si", 0.7514, 0.2513, 0.0819], ["Si", 0.4992, 0.4993, 0.081], ["Si", 0.7475, 0.7516, 0.0815], ["Si", 0.1368, 0.3754, 0.0389], ["Si", 0.374, 0.1318, 0.0447], ["Si", 0.1238, 0.8764, 0.038], ["Si", 0.3801, 0.6299, 0.039], ["Si", 0.6228, 0.3706, 0.0399], ["Si", 0.8783, 0.1228, 0.0433], ["Si", 0.6299, 0.8807, 0.0381], ["Si", 0.877, 0.6267, 0.0415], ["Si", 0.0236, 0.2249, 0.0045], ["Si", 0.2421, 0.0263, 0.0026], ["Si", 0.9596, 0.7844, 0.0008], ["Si", 0.2606, 0.5044, 0.9971], ["Si", 0.523, 0.2142, 0.0012], ["Si", 0.758, 0.0125, 0.9974], ["Si", 0.5292, 0.7329, 0.9977], ["Si", 0.7322, 0.5181, 0.0037], ["O", 0.3094, 0.0225, 0.5871], ["Al", 0.3138, 0.2045, 0.7791], ["Ba", 0.8216, 0.9505, 0.7185], ["O", 0.1564, 0.6519, 0.6854], ["O", 0.8911, 0.8813, 0.8024], ["Ba", 0.5662, 0.3405, 0.8132], ["O", 0.5588, 0.952, 0.593], ["Ba", 0.9704, 0.8779, 0.8825], ["O", 0.1179, 0.6163, 0.4215], ["O", 0.4581, 0.1496, 0.7648], ["O", 0.0328, 0.5223, 0.5381], ["O", 0.9486, 0.2771, 0.9669], ["O", 0.0656, 0.3227, 0.7784], ["O", 0.7676, 0.0421, 0.5867], ["O", 0.3827, 0.9142, 0.864], ["O", 0.0456, 0.1518, 0.5718], ["Ba", 0.4527, 0.7522, 0.8134], ["Al", 0.7834, 0.2994, 0.7202], ["O", 0.177, 0.997, 0.9005], ["Al", 0.252, 0.9999, 0.8529], ["O", 0.7626, 0.4056, 0.6797], ["Al", 0.6231, 0.6239, 0.5722], ["Al", 0.3369, 0.7132, 0.4986], ["O", 0.4128, 0.3549, 0.8812], ["O", 0.6618, 0.8222, 0.8301], ["O", 0.329, 0.9797, 0.9671], ["O", 0.742, 0.2678, 0.463], ["Al", 0.169, 0.2479, 0.5849], ["O", 0.4713, 0.2299, 0.9547], ["Al", 0.4426, 0.2534, 0.6245], ["O", 0.273, 0.7652, 0.5439], ["O", 0.1454, 0.9272, 0.8222], ["O", 0.0806, 0.3744, 0.6086], ["O", 0.7009, 0.0666, 0.7881], ["Al", 0.3323, 0.6241, 0.5655], ["Al", 0.533, 0.9315, 0.4935], ["O", 0.8694, 0.8594, 0.4232], ["O", 0.2174, 0.2117, 0.4464], ["Al", 0.6258, 0.1199, 0.6025], ["O", 0.9608, 0.4659, 0.4497], ["O", 0.491, 0.7684, 0.4959], ["O", 0.2841, 0.2556, 0.6237], ["Al", 0.7477, 0.9523, 0.8214], ["O", 0.2762, 0.1541, 0.8313], ["O", 0.3492, 0.5581, 0.516], ["O", 0.9808, 0.1304, 0.9001], ["Al", 0.2749, 0.3063, 0.8563], ["O", 0.3456, 0.4433, 0.9615], ["O", 0.9451, 0.2563, 0.7092], ["Al", 0.1965, 0.6958, 0.7352], ["O", 0.7816, 0.2828, 0.9007], ["O", 0.6286, 0.6202, 0.9903], ["O", 0.7706, 0.4711, 0.9586], ["O", 0.9596, 0.6211, 0.6157], ["Al", 0.0402, 0.5145, 0.8676], ["O", 0.5231, 0.5339, 0.4502], ["Al", 0.3739, 0.125, 0.5529], ["O", 0.0027, 0.0192, 0.4588], ["O", 0.732, 0.7538, 0.5824], ["Al", 0.0592, 0.2039, 0.7432], ["O", 0.6984, 0.2646, 0.6126], ["Ba", 0.1702, 0.4095, 0.4894], ["Ba", 0.534, 0.3387, 0.4998], ["Al", 0.8226, 0.1262, 0.9074], ["O", 0.4962, 0.7639, 0.9507], ["O", 0.5826, 0.5544, 0.8365], ["O", 0.575, 0.9346, 0.7264], ["Ba", 0.9142, 0.2118, 0.631], ["Ba", 0.1659, 0.8119, 0.6169], ["O", 0.98, 0.7388, 0.9538], ["Al", 0.5977, 0.0831, 0.7476], ["O", 0.7595, 0.3763, 0.766], ["O", 0.9877, 0.469, 0.9173], ["O", 0.6977, 0.1637, 0.7143], ["O", 0.9161, 0.5029, 0.8372], ["Al", 0.0503, 0.6047, 0.9377], ["O", 0.3764, 0.3726, 0.4234], ["Al", 0.5905, 0.6502, 0.4789], ["Ba", 0.5742, 0.5347, 0.9114], ["Ba", 0.3262, 0.9668, 0.7214], ["O", 0.2194, 0.1811, 0.737], ["O", 0.2642, 0.7631, 0.4549], ["O", 0.8646, 0.8946, 0.9951], ["Ba", 0.9492, 0.5576, 0.7019], ["O", 0.268, 0.2432, 0.5408], ["Ba", 0.5369, 0.9943, 0.9205], ["Al", 0.1702, 0.4337, 0.7926], ["O", 0.1581, 0.566, 0.7651], ["Al", 0.8697, 0.3704, 0.9342], ["O", 0.4745, 0.6394, 0.5888], ["O", 0.6139, 0.1234, 0.4208], ["Al", 0.0406, 0.9216, 0.7831], ["O", 0.1598, 0.4233, 0.8476], ["O", 0.7715, 0.0355, 0.9473], ["O", 0.2166, 0.5807, 0.5988], ["Al", 0.4249, 0.9807, 0.6203], ["O", 0.626, 0.1093, 0.996], ["O", 0.7883, 0.7273, 0.6716], ["Ba", 0.5323, 0.7379, 0.6823], ["O", 0.4743, 0.9458, 0.4438], ["O", 0.7056, 0.7087, 0.4481], ["Al", 0.123, 0.1316, 0.9225], ["Al", 0.36, 0.316, 0.9302], ["O", 0.5014, 0.2084, 0.5741], ["O", 0.129, 0.1248, 0.9795], ["Al", 0.0633, 0.523, 0.5887], ["Ba", 0.8752, 0.123, 0.5144], ["O", 0.5006, 0.3891, 0.6457], ["Ba", 0.2315, 0.0039, 0.4751], ["O", 0.2246, 0.2513, 0.9088], ["O", 0.7759, 0.0363, 0.8661], ["O", 0.1657, 0.5934, 0.9727], ["Ba", 0.2734, 0.7914, 0.9291], ["O", 0.6799, 0.93, 0.5158], ["O", 0.3184, 0.3575, 0.7975], ["O", 0.3535, 0.7355, 0.7391], ["O", 0.652, 0.5785, 0.5222], ["O", 0.441, 0.0517, 0.5122], ["Al", 0.6916, 0.9086, 0.5679], ["Al", 0.662, 0.4001, 0.6389], ["Ba", 0.7731, 0.6288, 0.8014], ["Ba", 0.887, 0.2583, 0.8222], ["O", 0.0023, 0.0641, 0.7609], ["O", 0.5023, 0.1124, 0.6432], ["O", 0.0988, 0.6521, 0.8888], ["O", 0.701, 0.5405, 0.6116], ["Ba", 0.2683, 0.4558, 0.6648], ["Al", 0.8075, 0.6664, 0.6235], ["O", 0.3667, 0.8732, 0.653], ["Ba", 0.8971, 0.6407, 0.4967], ["O", 0.0956, 0.8234, 0.745]]}, "definitions": "The barrier for holes is the channel's valence edge less the insulator's, and that for electrons is the insulator's conduction edge less the channel's. By our own rule, the glass's valence edge passes over one filled level for every 20 anions, which in oxides usually puts it 0.2 to 0.7 eV under the highest, and with nitrogen can put it further. Its conduction edge passes over up to as many empty levels that are spread over fewer than ten atoms.", "run_times": ["r²SCAN and HSE06 on the channel's crystal in our DFT code (8 atoms): 26 s on 16 vCPUs (Intel Xeon).", "melt, quench and vibrations of the glass with PET-MAD, 6 runs (108 atoms): 1,023 to 2,710 s each on 4 vCPUs (AMD EPYC, Intel Xeon).", "r²SCAN relaxation of the glass in our DFT code, 6 runs (108 atoms): 114 to 522 s each on 16 vCPUs (AMD EPYC, Intel Xeon).", "levels of the glass in our DFT code, once with HSE06 and twice with dielectric-dependent PBE0, 6 runs (108 atoms): 257 to 480 s each on 16 vCPUs (Intel Xeon).", "melt and quench of the insulator on the channel with PET-MAD, 10 runs (219 atoms): 889 to 1,910 s each on 16 vCPUs (AMD EPYC, Intel Xeon).", "r²SCAN relaxation of the stack in our DFT code, 10 runs (219 atoms): 110 to 265 s each on 16 vCPUs (AMD EPYC, Intel Xeon)."]}